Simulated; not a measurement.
{"formula": "Ag3SbO4", "space_group": "P4_122", "property": "Seebeck coefficient against doping and temperature", "of": {"carriers": "holes"}, "method": {"name": "Boltzmann equation at a constant relaxation time, on HSE06's bands with spin–orbit coupling, as our own script fitted them to its levels and r²SCAN's", "program": "The DFT code and BoltzTraP2 26.3.1", "known_error": "In our tests on 16 doped crystals with gaps under 1 eV in r²SCAN, it missed 66 measured coefficients by 20 μV/K in the median, and nine in ten by under 70. Our checks add no k-points between the lines that a note describes, so a value can occasionally be off by several times what they show, above all where many bands cross near an edge, as in a supercell."}, "notes": ["Each mass is that of one parabolic band with as many holes and the same conductivity or Seebeck coefficient. Those are of the holes alone, and count the undoped crystal's own among them.", "The values without an axis are for grains of all orientations side by side.", "While one sign of carrier conducts, the coefficient depends on how the relaxation time changes with energy, and not on its length. The second set of values has scattering in proportion to the density of states, which in doped crystals missed measurements by more, nearly always falling short, and sometimes had the wrong sign.", "The highest power factor is sought among the dopings of 10¹⁷ to 10²¹ per cm³ that give the coefficient the carriers' own sign, and leave the Fermi level within 0.5 eV of the gap.", "Doping only moves the Fermi level in the static crystal's bands, which is crude at 10²¹ per cm³. Phonon drag and polarons are left out, and whether the crystal can be so doped or so heated isn't calculated.", "The remaining notes are on the crystal's structure and ground state.", "r²SCAN puts Cu's and Ag's filled d levels too high, so such a compound's gap is typically 0.8 to 1.5 eV too narrow, and can close."], "caution": "Some of these results are doubtful; see the notes after them.", "values": {"net_doping_per_cm3": [1e+18, 1e+19, 1e+20, 1e+21], "seebeck_coefficient_microvolt_per_K": {"300 K": [628, 431, 244, 103], "600 K": [732, 534, 338, 153], "900 K": [306, 564, 373, 176]}, "seebeck_coefficient_with_scattering_by_density_of_states_microvolt_per_K": {"300 K": [537, 340, 154, 41], "600 K": [650, 459, 265, 106], "900 K": [-624, 348, 323, 144]}, "seebeck_coefficient_by_axis_microvolt_per_K": {"a": {"300 K": [631, 434, 247, 104], "600 K": [734, 536, 339, 153], "900 K": [353, 565, 373, 176]}, "c": {"300 K": [620, 423, 237, 102], "600 K": [728, 530, 334, 151], "900 K": [186, 561, 373, 178]}}, "conductivity_over_relaxation_time_1e18_per_ohm_m_s": {"300 K": [0.012, 0.12, 1.1, 8.8], "600 K": [0.0086, 0.086, 0.84, 7.2], "900 K": [0.0099, 0.067, 0.66, 5.9]}, "conductivity_over_relaxation_time_by_axis_1e18_per_ohm_m_s": {"a": {"300 K": [0.013, 0.13, 1.3, 9.9], "600 K": [0.0096, 0.096, 0.94, 8.1], "900 K": [0.011, 0.075, 0.74, 6.6]}, "c": {"300 K": [0.0097, 0.096, 0.91, 6.6], "600 K": [0.0066, 0.066, 0.64, 5.4], "900 K": [0.0085, 0.051, 0.5, 4.5]}}, "undoped_seebeck_coefficient_microvolt_per_K": {"600 K": -716, "900 K": -512}, "undoped_seebeck_coefficient_with_scattering_by_density_of_states_microvolt_per_K": {"600 K": -878, "900 K": -586}, "undoped_seebeck_coefficient_by_axis_microvolt_per_K": {"a": {"600 K": -684, "900 K": -494}, "c": {"600 K": -774, "900 K": -545}}, "undoped_conductivity_over_relaxation_time_1e18_per_ohm_m_s": {"600 K": 0.0003, "900 K": 0.016}, "undoped_conductivity_over_relaxation_time_by_axis_1e18_per_ohm_m_s": {"a": {"600 K": 0.0003, "900 K": 0.016}, "c": {"600 K": 0.00032, "900 K": 0.017}}, "undoped_carriers_of_each_sign_per_cm3": {"600 K": 3600000000000000.0, "900 K": 2e+17}, "fermi_level_below_the_valence_band_top_eV": {"300 K": [-0.12, -0.06, 0.01, 0.1], "600 K": [-0.31, -0.19, -0.07, 0.07], "900 K": [-0.53, -0.35, -0.17, 0.03]}, "conductivity_mass_in_electron_masses": {"300 K": [2.3, 2.4, 2.5, 3.2], "600 K": [3.3, 3.3, 3.3, 3.9], "900 K": [4.2, 4.2, 4.3, 4.8]}, "seebeck_mass_in_electron_masses": {"300 K": [2.8, 2.9, 3.0, 3.7], "600 K": [3.2, 3.2, 3.2, 3.1], "900 K": [2.8, 2.8, 2.8, 2.6]}, "highest_power_factor_over_relaxation_time_1e10_W_per_m_K2_s": {"300 K": 9.7, "600 K": 17, "900 K": 19}, "doping_at_that_power_factor_per_cm3": {"300 K": 6e+20, "600 K": 7e+20, "900 K": 9e+20}, "seebeck_coefficient_at_that_power_factor_microvolt_per_K": {"300 K": 127, "600 K": 176, "900 K": 190}, "gap_of_these_bands_eV": 1.04}, "structure": {"cell": {"a": 7.15, "c": 8.735}, "sites": [["Ag", "4a", 0, 0.1804, 0], ["Ag", "4a", 0, 0.7374, 0], ["Ag", "4b", 0.5, 0.7992, 0], ["Sb", "4b", 0.5, 0.2791, 0], ["O", "8d", 0.0866, 0.3047, 0.7337], ["O", "8d", 0.3042, 0.4842, 0.9799]], "relaxed_in": "r²SCAN", "starting_structure": "a calculated one from the Materials Project"}, "ground_state": {"method": "r²SCAN", "program": "dft", "energy_above_hull_meV_per_atom": 6, "magnetic_order": "none"}, "notes_on_the_results": {"notes": ["The bands are r²SCAN's, corrected by a fit to HSE06's own levels at 34 k-points. Near the edges the fit misses a point that is left out of it by about 6 meV, on average.", "The bands have a gap of 1.04 eV, against a gap of 0.23 eV in r²SCAN with spin–orbit coupling.", "Within 0.3 eV of their top, the valence bands have maxima at A (one valley), at A (one valley, 0.04 eV lower) and at M (one valley, 0.24 eV lower). Valleys with a barrier of under 15 meV between them count as one. Where two bands cross, the interpolation can make the crossing look like a valley.", "The sums count the calculated bands' states within 1.2 eV of the band edges, with BoltzTraP2's limit on the Fermi function's argument (fd._FD_XMAX) set to 60. For the second set, our script finds the mean squared velocity at each energy in bins of 0.005 meV, on up to eight randomly shifted k-meshes.", "BoltzTraP2 interpolated the bands from 213 k-points that symmetry leaves distinct, and misses further points near the edges by about 3 meV. The crystal's lattice planes lie up to 8.7 Å apart, so each k-point near a band edge was put on a line of 12 across the zone, at right angles to those planes. As a check, the sums were repeated with lines of half as many, and with a Fourier series that is smoother from one line to the next, each time with other random shifts. That changes the given tables of Seebeck coefficients and conductivities by 4% or less, with a coefficient's size taken as at least 86 μV/K and at most 500.", "The undoped crystal's own electrons and holes change the coefficient by 10 μV/K or more up to 10¹⁸ per cm³ at 900 K, and the second set's often at heavier doping and lower temperature too. Those values hang on the gap, and on giving electrons and holes the same relaxation time.", "The undoped values hang on the gap, and the coefficient above all on the assumption that electrons and holes have the same relaxation time. At 600 K they hold only for a perfect crystal, since a real one's defects can outnumber so few carriers. At 300 K so few carriers cross the gap that they aren't given."]}, "run_times": {"this_property": ["r²SCAN+SOC single point with band energies, 9 runs (32 atoms, 48 k-points): from 70 s (bands at 4 k-points) to 2.8 min (bands at 36 k-points) on 16 vCPUs, summing to 18 min.", "Gaussian-process model of a hybrid's correction to the bands, 3 runs: 1 to 2 s each on 4 vCPUs (Intel Xeon), summing to 4 s.", "HSE06+SOC single point with band energies, 5 runs (32 atoms, 8 k-points, bands at 6 k-points, light settings): 5.5 to 8.6 min each on 32 vCPUs, summing to 37 min.", "BoltzTraP2, band interpolation and Boltzmann transport, 3 runs (32 atoms, 32 bands): from 24 s to 24 s (both of those: 213 irreducible k-points) on 4 vCPUs (Intel Xeon), summing to 72 s.", "BoltzTraP2, band interpolation and search for valleys (32 atoms, 32 bands, 74 irreducible k-points): 3 s on 4 vCPUs (Intel Xeon).", "Together these used 24 vCPU-hours."]}}